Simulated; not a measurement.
{"material": "Pm-3m FeCo(110) on Cmcm YGe₃(010)", "family": "joints between two conductors", "design": {"substrate": "YGe3", "film": "FeCo", "fit": 1}, "method": "One abrupt interface between two stoichiometric slabs in vacuum, at 0 K, with the film strained to the substrate. Indices are on the axes of each space group's standard setting. Each crystal was relaxed beforehand in r²SCAN+rVV10 in VASP. The learned potential PET-MAD ranked its faces and endings, and with D3 chose the arrangement, and but for magnetic metals and some other magnets set the film's thinning and inner displacements and each slab's far face, which DFT holds as they are. r²SCAN+rVV10 in our DFT code (PAW, 480 eV, dipole correction) relaxed up to 6 Å on each side of the interface, and the same atoms of each slab alone, for up to three pairs of endings. The values are those of the pair with the highest work of separation less the cost of its two cuts, which is the potential's less what the bare slabs gain in DFT.", "check_against_measurements": {"summary": "The works were compared with published values for 30 pairs. The 6 pairs of solid elements, whose values rest on estimated surface energies, were 0.27 J/m² off (root mean square), but the 24 of a metal on a carbide, nitride or boride, mostly measured as liquid drops and then raised by 28% (the median by which the solid metals' calculated surface energies exceed their liquids' measured surface tensions), were 1.3 J/m² too high on average, and their differences hardly beat predicting none (1.15 against 1.26 J/m²). The work functions of 41 faces, nearly all of elements, were 0.31 eV off, and 0.11 eV too low on average. Works between other compounds, and the distance, are unchecked. About a fifth of the library was added after this comparison: most of its magnets, ordered alloys and semimetals, every crystal of over 24 atoms, and those with Pr, Nd or a noble gas.", "properties": {"work of separation": {"bar": "missed, with an error in a change of 1.18 J/m², against a bar of 0.45 and 1.44 for predicting no change", "least_change_taken_as_resolved": "1.45 J/m²"}, "contact potential": {"bar": "missed, with an error in a change of 0.41 eV, against a bar of 0.30 and 0.82 for predicting no change", "least_change_taken_as_resolved": "0.45 eV"}}}, "warnings": ["Nothing tests how far the two crystals would react in time, or whether this interface could be grown. Other faces, endings or oxygen contents can give very different values."], "caution": "Some of these results are doubtful; see the notes after them.", "substrate": {"formula": "YGe3", "space_group": "Cmcm", "lattice_lengths_A": [3.998, 21.045, 3.886], "face": "(010)", "cells_in_the_ending": 1, "outer_planes_before_relaxing": "Ge₂, Y at 2.3 Å", "on_the_relaxed_bare_face": "each element's outermost atom lies at a depth of 0.0 Å for Ge and 3.0 Å for Y", "bare_work_function_eV": 4.77}, "film": {"formula": "FeCo", "space_group": "Pm-3m", "lattice_lengths_A": [2.828, 2.828, 2.828], "face": "(110)", "cells_in_the_ending": 1, "outer_planes_before_relaxing": "FeCo, FeCo at 2.0 Å", "on_the_relaxed_bare_face": "each element's outermost atom lies at a depth of 0.0 Å for Fe and 0.1 Å for Co", "note": "The lattice lengths are the unstrained crystal's, and the bare levels the strained film's.", "bare_work_function_eV": 4.97}, "fit": "4 cells of FeCo(110) on 3 of YGe₃(010), with [1-10] along [100], in 46.6 Å² and 96 atoms; the film is strained by +3.1% and +0.0% in the plane and −1.7% along its normal", "values": {"work_of_separation_J_per_m2": 3.58, "shortest_distance_across_A": 2.42, "contact_potential_eV": 0.21}, "standard_errors": {}, "definitions": {"work_of_separation_J_per_m2": "The energy to part the interface into two relaxed slabs, with the film still strained.", "shortest_distance_across_A": "The shortest distance between an atom of the substrate and one of the film.", "contact_potential_eV": "The film's work function less the substrate's, on the bare faces that join."}, "search": ["the learned potential PET-MAD, with D3's dispersion, relaxed 30 placings of 3 pairs of endings, and has a work of separation of 4.18 J/m² for this one", "YGe₃ ends, before relaxing and in one cell of its face, in Ge₂, Y at 2.3 Å", "FeCo ends, before relaxing and in one cell of its face, in FeCo, FeCo at 2.0 Å", "the potential has no spin, and was given Cr in place of Fe and Ni in place of Co", "in the search, ferromagnetic FeCo kept its bulk's structure throughout"], "other_endings": ["in the same DFT with YGe₃ ending in Ge₂, Ge₂ at 2.5 Å, which ranks 0.83 J/m² behind: contact potential +0.28 eV and work of separation 3.01 J/m², with a bare work function of 4.69 eV for YGe₃ and Co–Ge nearest across (its joined cell's furthest atom, of Ge, moved 0.31 Å)", "in the same DFT with YGe₃ ending in Y, Ge at 1.0 Å, Ge at 2.6 Å, which ranks 1.02 J/m² behind: contact potential +2.26 eV and work of separation 2.82 J/m², with a bare work function of 2.72 eV for YGe₃ and Fe–Ge nearest across (its joined cell's furthest atom, of Ge, moved 1.48 Å; less sure, for a rearranged joined cell and the start of a reaction or of mixing)"], "bonding": "shortest distance across 2.42 Å (Fe–Ge, the film's atom first); contacts within 1.17 times their covalent radii and 0.7 Å of both atoms' shortest: Fe–Ge 21.5 per nm² at 2.42–2.93 Å, Co–Ge 17.2 per nm² at 2.43–2.70 Å", "structure": {"cell_A": [[0.0, 3.998, 0.0], [-11.659, 0.0, 0.0], [0.0, 0.0, 44.8]], "symbols": "Ge Ge Y Ge Ge Y Ge Ge Ge Ge Y Ge Ge Y Ge Ge Ge Ge Y Ge Ge Y Ge Ge Ge Ge Y Ge Ge Y Ge Ge Ge Ge Y Ge Ge Y Ge Ge Ge Ge Y Ge Ge Y Ge Ge Fe Co Fe Co Fe Co Fe Co Fe Co Fe Co Fe Co Fe Co Fe Co Fe Co Fe Co Fe Co Fe Co Fe Co Fe Co Fe Co Fe Co Fe Co Fe Co Fe Co Fe Co Fe Co Fe Co Fe Co", "substrate_atoms": 48, "positions_from_the_learned_potential_A": [[-6.8, 1.99, 7.1], [-4.83, 0.0, 7.12], [-4.86, 2.0, 9.56], [-6.8, 3.99, 10.44], [-4.86, 0.0, 12.05], [-6.8, 2.0, 13.01], [-6.8, 0.0, 15.26], [-4.86, 2.0, 15.3], [-6.8, 0.0, 17.72], [-4.86, 2.0, 17.77], [-4.86, 0.0, 20.01], [-6.8, 2.0, 20.98], [-4.86, 2.0, 22.57], [-6.8, 3.96, 23.49], [-6.81, 1.67, 25.85], [-4.95, 3.72, 25.85], [-2.91, 1.99, 7.1], [-0.94, 0.0, 7.12], [-0.97, 2.0, 9.56], [-2.92, 3.99, 10.44], [-0.97, 0.0, 12.05], [-2.91, 2.0, 13.01], [-2.91, 0.0, 15.26], [-0.97, 2.0, 15.3], [-2.91, 0.0, 17.72], [-0.97, 2.0, 17.77], [-0.97, 0.0, 20.01], [-2.91, 2.0, 20.98], [-0.97, 2.04, 22.56], [-2.91, 0.04, 23.5], [-2.79, 2.08, 25.85], [-0.97, 0.1, 25.84], [-10.69, 1.99, 7.1], [-8.72, 0.0, 7.12], [-8.74, 2.0, 9.56], [-10.69, 3.99, 10.44], [-8.74, 0.0, 12.05], [-10.69, 2.0, 13.01], [-10.69, 0.0, 15.26], [-8.74, 2.0, 15.3], [-10.69, 0.0, 17.72], [-8.74, 2.0, 17.77], [-8.74, 0.0, 20.01], [-10.69, 2.0, 20.98], [-8.75, 2.0, 22.57], [-10.69, 0.04, 23.5], [-10.82, 2.06, 25.83], [-8.67, 3.71, 25.85], [-1.02, 0.88, 37.7], [-2.48, 2.88, 37.7], [-1.02, 2.88, 35.74], [-2.48, 0.88, 35.74], [-1.02, 0.88, 33.77], [-2.48, 2.88, 33.77], [-1.02, 2.88, 31.8], [-2.48, 0.88, 31.8], [-1.02, 0.88, 29.84], [-2.48, 2.88, 29.84], [-1.02, 2.88, 27.87], [-2.48, 0.88, 27.87], [-3.93, 0.88, 37.7], [-5.39, 2.88, 37.7], [-3.93, 2.88, 35.74], [-5.39, 0.88, 35.74], [-3.93, 0.88, 33.77], [-5.39, 2.88, 33.77], [-3.93, 2.88, 31.8], [-5.39, 0.88, 31.8], [-3.93, 0.88, 29.84], [-5.39, 2.88, 29.84], [-3.93, 2.88, 27.87], [-5.39, 0.88, 27.87], [-6.85, 0.88, 37.7], [-8.31, 2.88, 37.7], [-6.85, 2.88, 35.74], [-8.31, 0.88, 35.74], [-6.85, 0.88, 33.77], [-8.31, 2.88, 33.77], [-6.85, 2.88, 31.8], [-8.31, 0.88, 31.8], [-6.85, 0.88, 29.84], [-8.31, 2.88, 29.84], [-6.85, 2.88, 27.87], [-8.31, 0.88, 27.87], [-9.76, 0.88, 37.7], [-11.22, 2.88, 37.7], [-9.76, 2.88, 35.74], [-11.22, 0.88, 35.74], [-9.76, 0.88, 33.77], [-11.22, 2.88, 33.77], [-9.76, 2.88, 31.8], [-11.22, 0.88, 31.8], [-9.76, 0.88, 29.84], [-11.22, 2.88, 29.84], [-9.76, 2.88, 27.87], [-11.22, 0.88, 27.87]], "relaxed_positions_A": [[-6.8, 1.99, 7.1], [-4.83, 0.0, 7.12], [-4.86, 2.0, 9.56], [-6.8, 3.99, 10.44], [-4.86, 0.0, 12.05], [-6.8, 2.0, 13.01], [-6.8, 0.0, 15.26], [-4.86, 2.0, 15.3], [-6.8, 0.0, 17.72], [-4.86, 2.0, 17.77], [-4.86, 0.0, 20.01], [-6.8, 2.0, 20.98], [-4.86, 1.98, 22.57], [-6.8, 3.95, 23.5], [-6.81, 1.77, 25.86], [-4.92, 3.82, 25.88], [-2.91, 1.99, 7.1], [-0.94, 0.0, 7.12], [-0.97, 2.0, 9.56], [-2.92, 3.99, 10.44], [-0.97, 0.0, 12.05], [-2.91, 2.0, 13.01], [-2.91, 0.0, 15.26], [-0.97, 2.0, 15.3], [-2.91, 0.0, 17.72], [-0.97, 2.0, 17.77], [-0.97, 0.0, 20.01], [-2.91, 2.0, 20.98], [-0.97, 2.03, 22.57], [-2.92, 0.02, 23.51], [-2.81, 2.14, 25.87], [-0.98, 0.12, 25.85], [-10.69, 1.99, 7.1], [-8.72, 0.0, 7.12], [-8.74, 2.0, 9.56], [-10.69, 3.99, 10.44], [-8.74, 0.0, 12.05], [-10.69, 2.0, 13.01], [-10.69, 0.0, 15.26], [-8.74, 2.0, 15.3], [-10.69, 0.0, 17.72], [-8.74, 2.0, 17.77], [-8.74, 0.0, 20.01], [-10.69, 2.0, 20.98], [-8.75, 1.98, 22.57], [-10.69, 0.02, 23.51], [-10.79, 2.12, 25.87], [-8.68, 3.8, 25.88], [-1.01, 0.95, 37.82], [-2.46, 2.95, 37.82], [-1.01, 2.95, 35.85], [-2.46, 0.95, 35.85], [-1.01, 0.95, 33.89], [-2.46, 2.95, 33.89], [-1.01, 2.94, 31.91], [-2.46, 0.94, 31.91], [-1.01, 0.93, 29.93], [-2.46, 2.93, 29.93], [-1.01, 2.89, 27.93], [-2.45, 0.92, 27.96], [-3.92, 0.95, 37.82], [-5.38, 2.95, 37.82], [-3.92, 2.95, 35.85], [-5.38, 0.95, 35.85], [-3.92, 0.95, 33.89], [-5.38, 2.95, 33.89], [-3.92, 2.95, 31.91], [-5.38, 0.95, 31.91], [-3.92, 0.95, 29.93], [-5.38, 2.97, 29.94], [-3.93, 2.94, 27.99], [-5.39, 0.99, 27.97], [-6.84, 0.95, 37.82], [-8.29, 2.95, 37.82], [-6.84, 2.95, 35.85], [-8.29, 0.95, 35.85], [-6.84, 0.95, 33.89], [-8.29, 2.95, 33.89], [-6.84, 2.96, 31.91], [-8.29, 0.95, 31.91], [-6.84, 0.97, 29.93], [-8.29, 2.97, 29.94], [-6.84, 3.01, 27.95], [-8.28, 0.99, 27.96], [-9.75, 0.95, 37.82], [-11.21, 2.95, 37.82], [-9.75, 2.95, 35.85], [-11.21, 0.95, 35.85], [-9.75, 0.95, 33.89], [-11.21, 2.95, 33.89], [-9.75, 2.95, 31.91], [-11.21, 0.94, 31.91], [-9.75, 0.95, 29.93], [-11.21, 2.94, 29.94], [-9.74, 2.95, 27.99], [-11.22, 0.93, 27.96]], "largest_force_eV_per_A": 0.04}, "notes_on_the_results": {"warnings": ["Alone, the slab of YGe₃ has rearranged, moving an atom of Ge by 2.2 Å. Its bare levels are that slab's, and the work is measured against it."]}, "run_times": ["structure search with the learned potential PET-MAD and D3 (96 atoms): 134 s on 16 vCPUs (Intel Xeon).", "r²SCAN+rVV10 relaxation of a slab in our DFT code, 4 runs (48 to 96 atoms): 132 to 2,600 s each on 16 vCPUs (Intel Xeon).", "r²SCAN+rVV10 single point of a slab in our DFT code, 2 runs (96 atoms): 518 to 762 s each on 60 vCPUs (AMD EPYC, Intel Xeon).", "r²SCAN+rVV10 single point of a slab in our DFT code, 2 runs (48 atoms): 75 to 82 s each on 16 vCPUs (Intel Xeon).", "r²SCAN+rVV10 relaxation of a slab in our DFT code, 5 runs (48 to 96 atoms): 188 to 7,850 s each on 16 vCPUs (Intel Xeon).", "r²SCAN+rVV10 single point of a slab in our DFT code (96 atoms): 3,534 s on 60 vCPUs (Intel Xeon).", "r²SCAN+rVV10 single point of a slab in our DFT code, 2 runs (48 atoms): 273 to 350 s each on 16 vCPUs (Intel Xeon)."]}